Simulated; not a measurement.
{"fragment": "Ni(cyclo[C(CHCH3)CHCHCHCH])(EtCp)", "formula": "NiC14H17", "abbreviations": {"EtCp": "ethylcyclopentadienyl, C7H9"}, "face": "NiSi(111)", "about": "Part of a network of reactions for the thermal atomic layer deposition of NiSi on itself. The slab was cut from the crystal at rev-vdW-DF2's lattice (a = 5.156, b = 3.364, c = 5.600 Å), and is 8.2 Å thick, with its lowest 57% of atoms held and Ni and Si outermost. In rev-vdW-DF2 it had the lowest surface energy, by only 1 to 3%, of 39 endings of 9 low-index faces that aren't polar, each in its smallest cell, at chemical potentials midway between those of the film's equilibria with its two neighbouring solids. In rev-vdW-DF2's tests of this slab with Cl, CO and an adatom, a finer k-mesh than the energies' moved an energy of adsorption by up to 0.01 eV (0.8%), a wider cell (where the site was the same) by 0.009 eV (0.7%), and more held layers by 0.03 eV (2.3%), where the percentages are of those energies' mean size.", "method": "Plane-wave PAW DFT. rev-vdW-DF2 made the structures and vibrations, from starts that learned potentials proposed, and r²SCAN+rVV10, optB88-vdW and RPBE are single points on those structures. optB88-vdW is close kin to rev-vdW-DF2, so their agreement shows little, and RPBE has no dispersion, so it binds large fragments too weakly. A star marks what is adsorbed. Each fragment is alone in its cell on a clean face, where a film that grows is crowded and rough. Energies are electronic, with no zero-point energy unless they say so. The slab is Ni56Si64, with its lowest 68 atoms held, in a cell of 1.54 nm² by 25 Å, with a dipole correction. Its k-mesh is 2×2 shifted for structures and 3×3 shifted for energies, which are extrapolated from a Gaussian smearing of 0.2 eV. Each energy had a search for lower electronic states. rev-vdW-DF2's also tested for a magnet, and the other methods have spin only where it found one. Free molecules and solids were relaxed in rev-vdW-DF2 too, in cells and meshes of their own, and each method has one cutoff for them and the slab. Atoms count as bonded within 1.22 times the sum of their covalent radii plus 0.1 Å, and hollows of different stacking aren't told apart. Wavenumbers are with the slab held still, so by the reduced mass the stretch of a bond to one of its atoms is too low, by up to about half where that atom is much the lighter.", "search": "The learned potential PET-MAD relaxed 112 starts, which were made by docking it at random sites. It then tried 96 changes to the lowest. Another learned potential relaxed 144 more starts. DFT relaxed 6 of the proposed structures. Its state came from none of those searches' starts, but from a second search or a saddle's descent.", "known_errors": ["Against 9 binding energies of H, O and small molecules on Ru, Rh and Ir, derived from measurements, the mean absolute error was 0.33 eV (29% of the mean size) in rev-vdW-DF2, 0.49 (43%) in r²SCAN+rVV10, 0.33 (29%) in optB88-vdW and 0.29 (25%) in RPBE. In rev-vdW-DF2, all of them were too strong. RPBE's error is mostly that of NH₃ and two alkanes, which it binds too weakly or not at all. In rev-vdW-DF2, 7 differences between them of over 0.2 eV (0.61 on average) were 25% off, and 100% had the right sign. So rev-vdW-DF2 missed our pass mark (0.2 eV and 25%, with differences under 50% off and 85% right in sign). Trends between faces are barely tested. No measured case had a halogen, a precursor or a large ligand, or was on Mo or a compound.", "In all 26 whole reactions that were checked against tabulated enthalpies (of metal halides, carbonyls and RuO₄), all four methods put the way from the gaseous precursor to the film too far uphill, by a mean 1.6 to 1.9 eV a molecule (47% to 57% of the mean size). Their spread doesn't show this error, and how it's shared among the steps is unknown.", "A random 75 early fragments were searched again, about three times as hard and from another seed. In rev-vdW-DF2 that found a state over 0.1 eV lower (3% of a mean formation energy) in 6 of them, by at most 0.8 eV. The larger ones among them had had about 50 to 65 starts on PET-MAD, where later ones have 112."], "first_starts_that_became_something_else_on_PET-MAD": {"Ni(cyclo[C(CHCH3)CHCHCHCH])* + (EtCp)*": 3, "Ni(EtCp)* + cyclo[C(CHCH3)CHCHCHCH]*": 1, "Ni(cyclo[C(CHCH3)CCHCHCH])(EtCp)* + H*": 1, "Ni([CH3][CH]1[C]2[CH][CH][CH][CH]21)(EtCp)*": 1}, "formation_energy_eV": {"reaction": "Ni(solid) + 14 CH4(g) → Ni(cyclo[C(CHCH3)CHCHCHCH])(EtCp)* + 19.5 H2(g)", "rev-vdW-DF2": 11.95, "r²SCAN+rVV10": 13.41, "optB88-vdW": 11.9, "RPBE": 16.64, "range": "4.74 eV, 35% of their mean size (1.51 eV without RPBE)", "signs": "agree"}, "in_rev-vdW-DF2": {"bonded": "Ni to 3 Si; C to 1 Si (×4); C to 1 Ni (×2)", "bonds_to_the_slab_Å": {"Ni1–Si(s)": [2.22, 2.27, 2.41], "C10–Si(s)": [1.97], "C12–Si(s)": [1.93], "C22–Ni(s)": [2.14], "C24–Ni(s)": [2.21], "C29–Si(s)": [1.97], "C31–Si(s)": [1.95]}, "own_bonds_Å": {"C2–C6": 1.53, "Ni1–C9": 2.15, "C6–C9": 1.53, "C9–C10": 1.53, "C10–C12": 1.54, "C12–C14": 1.5, "C9–C16": 1.48, "C14–C16": 1.35, "C18–C22": 1.51, "C22–C24": 1.41, "Ni1–C25": 2.15, "C24–C25": 1.47, "Ni1–C27": 2.18, "C25–C27": 1.4, "C27–C29": 1.51, "C24–C31": 1.51, "C29–C31": 1.55}, "bader_charge_e": -2.66, "bader_charges_e": {"Ni1": -0.1, "C2": 0.01, "C6": 0.05, "C9": -0.13, "C10": -0.54, "C12": -0.58, "C14": -0.07, "C16": -0.04, "C18": 0.03, "C22": -0.1, "C24": -0.08, "C25": -0.12, "C27": -0.09, "C29": -0.54, "C31": -0.57}, "work_function_eV": {"clean": 4.92, "with_it": 3.97}, "d_band_centre_of_the_bonded_atoms_when_clean_eV": -2.01, "largest_move_of_a_slab_atom_Å": 0.36, "poses_and_their_eV_above_it_on_the_structures_mesh": [["Ni to 3 Si; C to 1 Si (×4); C to 1 Ni (×2)", 0.0], ["Ni to 1 Ni and 2 Si; C to 1 Si (×4)", 0.4], ["Ni to 1 Ni and 3 Si; C to 1 Si (×2)", 0.67], ["Ni to 1 Ni and 1 Si; C to 1 Si (×4)", 0.71]], "structure_Å": "Ni1 0.00 0.00 0.99; C2 0.42 2.49 3.34; H3 0.02 2.94 4.26; H4 1.21 3.16 2.97; H5 -0.37 2.50 2.57; C6 0.96 1.09 3.61; H7 0.19 0.47 4.10; H8 1.77 1.17 4.36; C9 1.56 0.32 2.43; C10 2.71 1.05 1.71; H11 2.92 2.05 2.12; C12 3.95 0.13 1.76; H13 4.83 0.61 2.22; C14 3.46 -1.08 2.50; H15 4.09 -1.94 2.72; C16 2.15 -0.98 2.81; H17 1.60 -1.76 3.34; C18 -3.99 1.90 2.86; H19 -3.00 2.36 2.73; H20 -4.12 1.68 3.94; H21 -4.74 2.67 2.60; C22 -4.17 0.64 2.06; H23 -5.17 0.20 2.13; C24 -3.13 -0.26 1.79; C25 -1.74 -0.13 2.25; H26 -1.43 0.71 2.87; C27 -1.12 -1.39 2.25; H28 -0.29 -1.66 2.90; C29 -2.03 -2.46 1.70; H30 -2.12 -3.27 2.44; C31 -3.38 -1.73 1.50; H32 -4.13 -2.12 2.21; Si(s) -1.49 0.39 -0.68; Si(s) 1.77 1.29 -0.01; Si(s) 1.22 -1.35 -0.29; Si(s) 4.45 -0.42 -0.02; Ni(s) -3.80 0.76 -0.05; Si(s) -1.44 -3.35 0.04; Si(s) -4.31 -1.88 -0.21"}, "doubts": ["Some of these results are doubtful; see the notes after them."], "notes_on_the_results": {"doubts": ["In DFT 1 of its 6 starts didn't stay whole, and the lowest of those became Ni(cyclo[C(CHCH3)CHCHCHCH])* + (EtCp)*, so this minimum may be a high and short-lived one, whose energy is no guide to how strongly the face binds it."]}, "run_times": ["a search for a fragment's poses with the learned potential PET-MAD (152 atoms): 2,570 s on 16 vCPUs (AMD EPYC).", "relaxations with a learned potential, and not DFT (152 atoms): 47 s on one shared H100.", "rev-vdW-DF2 relaxation of a slab, 7 runs (120 to 152 atoms): 55 to 1,003 s each on 16 vCPUs (AMD EPYC, Intel Xeon).", "rev-vdW-DF2 single point on a slab, with a search for lower electronic states, 3 runs (120 to 152 atoms): 33 to 584 s each on 16 vCPUs (AMD EPYC).", "r²SCAN+rVV10 single point on a slab, with a search for lower electronic states, 2 runs (120 to 152 atoms): 370 to 592 s each on 16 vCPUs (AMD EPYC, Intel Xeon).", "optB88-vdW single point on a slab, with a search for lower electronic states, 2 runs (120 to 152 atoms): 115 to 204 s each on 16 vCPUs (AMD EPYC, Intel Xeon).", "RPBE single point on a slab, with a search for lower electronic states, 2 runs (120 to 152 atoms): 73 to 77 s each on 16 vCPUs (AMD EPYC).", "rev-vdW-DF2 force constants of an adsorbate by finite differences in the DFT code, 6 runs (152 atoms): 828 to 2,060 s each on 16 vCPUs (AMD EPYC, Intel Xeon)."]}